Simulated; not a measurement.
{"formula": "CoRh2Pt3", "space_group": "P2_1/m", "property": "relaxed structure and formation energy", "method": {"name": "r²SCAN", "program": "dft", "known_error": "On magnetic metals in our tests, it missed measured formation enthalpies by 0.08 eV per atom and volumes by 2% on average. Its competing phases and elements may have used any of our builds. Put on one zero, their energies agreed within 0.13 meV per atom in nine of ten, but about one magnetic run in fifty ended in another state."}, "notes": ["A learned potential took the relaxation's first steps, and DFT finished it. No distortion of lower symmetry was looked for, except any that an order of spins or orbitals brings, so the crystal may be unstable against one.", "The values with spin–orbit coupling rest on a further run, with no atom moved and the spins started along c. All the others leave it out.", "The hull is built from a list of measured and predicted phases of these elements, in the same method. Most of those were relaxed by a learned potential and then loosely by DFT, which in a few left the potential's cell as it was.", "In our tests the cohesive energies of 22 transition metals missed by 0.4 eV per atom on average, and a compound carries its elements' errors in proportion.", "The states at the Fermi level are averaged over about 0.1 eV.", "A label such as Rh1 counts that element's sites, in the structure's order.", "The formation energy is relative to ferromagnetic fcc Co (lower in r²SCAN than its usual form), fcc Rh and fcc Pt.", "Our list of phases has no other structure of this formula, so none was compared.", "r²SCAN puts the magnetic metals Cr, Fe and Co too low in energy beside many of their compounds, so one that has been made can seem unstable, most of all where that element is among its competing phases. In our tests, the formation energies of CoSb, Co₂P, Zr₂Co, HfCo₂, FeGe, FeSi and Cr₃Si lay about 0.1 to 0.2 eV per atom above measured ones, but those of Pt's alloys with Cr or Fe (CrPt₃, FePt, FePt₃ and Fe₃Pt) lay about as far below.", "The magnetic orders were compared without spin–orbit coupling, which is strong on Rh, and can change which is lowest.", "r²SCAN can give a metal moments that are too large, or that the real one lacks, and can choose the wrong order."], "structure": {"cell": {"a": 5.45, "b": 3.836, "c": 8.192, "beta": 90.65}, "sites": [["Co", "2e", 0.1278, 0.25, 0.2456], ["Rh", "2e", 0.1206, 0.25, 0.9207], ["Rh", "2e", 0.6253, 0.25, 0.5866], ["Pt", "2e", 0.1213, 0.25, 0.5819], ["Pt", "2e", 0.63, 0.25, 0.2523], ["Pt", "2e", 0.6328, 0.25, 0.911]], "relaxed_in": "r²SCAN", "before_relaxation": {"source": "a calculated one from the Alexandria database", "space_group": "P2_1/m", "cell": {"a": 5.492, "b": 3.853, "c": 8.25, "beta": 90.1}, "sites": [["Co", "2e", 0.1253, 0.25, 0.2464], ["Rh", "2e", 0.1206, 0.25, 0.921], ["Rh", "2e", 0.6277, 0.25, 0.5862], ["Pt", "2e", 0.1204, 0.25, 0.5838], ["Pt", "2e", 0.6274, 0.25, 0.2519], ["Pt", "2e", 0.633, 0.25, 0.9101]]}}, "values": {"formation_energy_eV_per_atom": -0.066, "energy_above_hull_meV_per_atom": 24, "cohesive_energy_eV_per_atom": 5.51, "band_gap_eV": 0.0, "states_at_fermi_level_per_eV_per_atom": 0.93, "unenhanced_sommerfeld_coefficient_mJ_per_K2_per_mol_of_atoms": 2.18, "density_g_per_cm3": 16.48, "volume_Å3_per_atom": 14.27, "magnetic_order": "ferromagnetic", "kind_of_order_is_decided_in_this_method": true, "net_moment_μB_per_formula_unit": 4.83, "formation_energy_with_spin_orbit_eV_per_atom": -0.062, "band_gap_with_spin_orbit_eV": 0.0, "states_at_fermi_level_with_spin_orbit_per_eV_per_atom": 0.97, "dimensions_of_bonding": 3, "is_polar": false, "nearest_neighbours_Å": {"Co–Pt": 2.66, "Rh–Pt": 2.66, "Pt–Pt": 2.68}, "neighbours": {"Co": "7 Pt at 2.66 to 2.76 Å and 5 Rh (1 at 2.66 and 4 at 2.71 Å) [cuboctahedron]", "Rh1": "7 Pt at 2.66 to 2.79 Å, 3 Co (1 at 2.66 and 2 at 2.71 Å) and 2 Rh at 2.67 Å [cuboctahedron]", "Rh2": "8 Pt at 2.66 to 2.75 Å, 2 Co at 2.71 Å and 2 Rh at 2.74 Å [cuboctahedron]", "Pt1": "4 Pt (2 at 2.68 and 2 at 2.71 Å), 5 Rh at 2.70 to 2.78 Å and 3 Co (2 at 2.75 and 1 at 2.76 Å) [cuboctahedron]", "Pt2": "5 Pt (2 at 2.71, 2 at 2.73 and 1 at 2.80 Å), 2 Co at 2.71 and 2.74 Å and 5 Rh (2 at 2.72, 1 at 2.74 and 2 at 2.75 Å) [cuboctahedron]", "Pt3": "5 Rh (2 at 2.66, 2 at 2.71 and 1 at 2.79 Å), 2 Co at 2.66 Å and 5 Pt (2 at 2.73, 1 at 2.80 and 2 at 2.82 Å) [cuboctahedron]"}, "shortest_distances_of_other_pairs_Å": {"Co–Co": 3.84}, "lowest_mixture_of_other_formulas": [{"formula": "Rh3Pt", "space_group": "I4/mmm", "share_of_atoms": 0.444, "formation_energy_eV_per_atom": -0.023, "structure_is_from": "the Materials Project"}, {"formula": "CoPt2", "space_group": "I4/mmm", "share_of_atoms": 0.389, "formation_energy_eV_per_atom": -0.152, "structure_is_from": "Alexandria"}, {"formula": "Co2Pt7", "space_group": "Fmmm", "share_of_atoms": 0.167, "formation_energy_eV_per_atom": -0.123, "structure_is_by_analogy": true}], "energy_above_that_mixture_meV_per_atom": 24}, "run_times": {"relaxation_and_ground_state": ["The learned potential PET-OMat, first guess at the structure, which DFT may not use (12 atoms): 12 s on 4 vCPUs (AMD EPYC).", "r²SCAN single point, 2 runs (12 atoms): 12 s (200 k-points, light settings) and 18 s (48 k-points, spin-polarised) on 4 vCPUs.", "r²SCAN single point, 30 runs (spin-polarised): from 10 s (12 atoms, 200 k-points, light settings) to 66 s (24 atoms, 280 k-points) on 16 vCPUs (AMD EPYC), summing to 11 min.", "r²SCAN relaxation, 2 runs (spin-polarised, 5 steps): 31 s (12 atoms, 210 k-points) and 41 s (24 atoms, 120 k-points) on 16 vCPUs (AMD EPYC).", "r²SCAN single point with band energies (12 atoms, 528 k-points, bands at 326 k-points, spin-polarised): 40 s on 16 vCPUs (AMD EPYC).", "r²SCAN single point with density of states (12 atoms, 108 k-points, 864-point k-mesh for the density of states, spin-polarised): 22 s on 16 vCPUs (AMD EPYC).", "r²SCAN+SOC single point with density of states (12 atoms, 108 k-points, 864-point k-mesh for the density of states): 61 s on 16 vCPUs (AMD EPYC).", "Together these used 3.8 vCPU-hours."]}}